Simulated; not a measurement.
{"material": "amorphous N₄₇Mo₃₆Si₁₇", "nominal_atomic_percent": {"Mo": 36.0, "N": 47.0, "Si": 17.0}, "how_its_cells_were_made": "The learned potential PET-MAD-S 1.6 cooled 6 melts of about 100 atoms (starting temperature 2600 to 3000 K) at 57 to 67 K/ps, with its pressure corrected to DFT's, to 45% of their starting temperature, and then to 300 K in a few ps. VASP, in r²SCAN at one k-point, without spin, then relaxed each glass's atoms and volume at 0 K. Springs keep nitrogen atoms from pairing while a cell is hot, so a real melt might lose that nitrogen as gas. So fast a quench leaves more disorder than a real glass has, and the composition may really crystallise or unmix. A quench can leave far fewer Si–N bonds than a sputtered film has.", "cell": "Number 2 of 5. One cell's values scatter about the glass's.", "atoms_in_the_cell": {"Mo": 35, "N": 46, "Si": 17}, "structure": {"method": "A learned potential's quench, relaxed in r²SCAN by VASP.", "cubic_cell_side_angstrom": 10.517, "positions_angstrom": {"Mo": [[7.66, 6.22, 1.25], [7.51, 7.58, 5.71], [6.84, 5.8, 3.81], [7.16, 3.55, 1.9], [7.44, 8.85, 3.04], [1.48, 9.63, 9.88], [9.1, 1.51, 1.61], [9.98, 7.22, 3.34], [8.18, 3.25, 4.71], [0.69, 5.39, 0.23], [9.23, 5.43, 5.47], [8.54, 3.87, 10.04], [2.52, 9.78, 1.88], [4.4, 3.04, 1.18], [1.13, 6.6, 8.28], [8.44, 6.18, 8.53], [7.93, 9.09, 0.45], [9.99, 4.7, 2.83], [5.44, 3.71, 4.09], [2.3, 9.52, 4.82], [5.87, 4.95, 9.94], [10.49, 9.8, 1.57], [4.09, 4.05, 6.72], [10.09, 1.04, 9.61], [3.22, 6.5, 5.64], [1.7, 4.01, 8.18], [6.28, 7.55, 9.34], [6.67, 5.06, 6.64], [2.35, 4.55, 2.18], [1.66, 2.42, 10.39], [2.31, 7.28, 3.27], [1.11, 10.42, 7.23], [0.56, 7.94, 6.01], [1.33, 4.64, 5.4], [6.69, 0.58, 2.04]], "N": [[5.89, 10.24, 3.9], [9.94, 9.53, 10.07], [2.65, 5.41, 4.15], [5.04, 5.38, 5.49], [10.13, 2.67, 0.23], [0.18, 0.96, 2.86], [3.07, 0.23, 6.61], [7.82, 0.69, 0.18], [0.89, 6.13, 2.2], [2.49, 2.48, 1.73], [1.67, 7.02, 10.22], [2.28, 3.06, 6.32], [8.84, 3.04, 2.91], [3.64, 8.86, 3.32], [1.2, 8.95, 3.09], [1.04, 3.59, 3.59], [1.59, 0.94, 9.0], [9.29, 2.63, 8.12], [6.59, 3.06, 10.48], [4.05, 8.47, 5.85], [6.28, 1.26, 8.22], [6.19, 7.68, 4.16], [10.38, 4.96, 8.84], [9.34, 7.58, 5.19], [5.65, 2.29, 2.6], [5.2, 0.66, 0.34], [2.51, 1.14, 4.22], [2.13, 8.76, 7.99], [4.79, 2.24, 5.7], [7.33, 4.5, 8.53], [7.53, 9.22, 8.86], [7.43, 1.68, 5.98], [0.37, 9.96, 5.41], [9.34, 5.16, 0.93], [8.18, 7.25, 10.17], [9.84, 7.71, 7.84], [6.82, 6.95, 7.47], [3.44, 8.92, 0.27], [8.39, 0.04, 3.9], [4.95, 9.36, 8.48], [6.87, 9.59, 6.3], [3.61, 6.39, 1.79], [9.51, 0.11, 7.71], [4.41, 6.54, 9.6], [9.84, 1.88, 5.43], [9.14, 8.33, 1.93]], "Si": [[1.57, 2.0, 3.14], [9.82, 4.12, 7.37], [6.1, 2.42, 6.87], [3.83, 3.48, 9.25], [3.29, 7.18, 0.29], [8.99, 1.51, 6.86], [3.65, 9.28, 7.33], [5.08, 5.39, 1.95], [4.95, 8.85, 4.38], [3.47, 5.86, 8.26], [6.44, 1.45, 9.93], [9.22, 9.15, 8.48], [6.44, 10.06, 7.85], [9.98, 0.54, 4.42], [4.96, 9.57, 10.3], [7.09, 0.18, 5.05], [3.17, 1.66, 5.68]]}}, "density": {"method": "The volume that VASP's r²SCAN gave after the learned potential's quench.", "known_error": "Against 31 measured amorphous metals it was 3% high on average, and its root-mean-square error in a change was 9%.", "g_per_cm3": 6.39}, "resistivity": {"method": "Calculated by the Kubo–Greenwood formula, in r²SCAN without spin, by our plane-wave PAW DFT code, at 500 eV on a shifted 3×3×3 mesh. The formula's delta function is broadened to a half-width of 0.1 eV at 1/e of its height. The conductivity is averaged over the axes. The structure is VASP's relaxed one, with no thermal motion, so the temperature enters only by the Fermi function. Spin–orbit coupling, localisation beyond the cell, and a real sample's impurities, voids and surfaces are left out.", "known_error": "Our check covered only alloys that are at least half metal, which this isn't. One paper's six films of Ta, W or Mo, with over half Si and N, came out at 0.4 to 1.1 of their measured values.", "cautions": ["Some of these results are doubtful; see the notes after them."], "at_300_k_microohm_cm": 570.0, "at_other_broadenings_microohm_cm": {"0.05 eV": 667.0, "0.2 eV": 506.0, "0.4 eV": 455.0}, "notes_on_the_results": {"cautions": ["In this cell, the program found no broadening at which the conductivity is level at 300 K."]}}, "density_of_states": {"method": "Our sums over the same levels, in r²SCAN without spin, by our plane-wave PAW DFT code, each broadened by exp(−x²/s²) with s = 0.15 eV, and counting both spins.", "known_error": "It wasn't checked against measurements. A measured Sommerfeld coefficient is larger than the bare one, by the electrons' coupling to vibrations and spins.", "at_the_fermi_level_per_ev_and_atom": 0.31}, "run_times": ["r²SCAN ground state and Kubo–Greenwood sums in our DFT code (98 atoms): 94 s on 16 vCPUs (AMD EPYC)."]}